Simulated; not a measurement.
{"material": "amorphous SiO₂/largely crystalline HfO₂ with an oxide layer of 50% Pa and 50% Ta, at 3.6×10¹⁴ cations/cm²", "family": "thinner and thicker dipole layers between amorphous silica and largely crystalline hafnia", "design": {"dopant": "Ta", "codopant": "Pa", "share": 50, "cations": 4}, "added_cations_1e14_per_cm2": {"Pa": 1.81, "Ta": 1.81}, "method": "Learned potentials made this structure. NEP89 quenched the two films, and PET-MAD relaxed them, and then, with every mass set to 25 u, melted the middle of the stack at 5000 K, held it at 3200 K for 4.5 ps, cooled it to 1400 K in 9 ps and then to 100 K, and relaxed it. r²SCAN at 500 eV (PAW, Γ point, dipole correction) then relaxed it for up to 12 steps, towards 0.12 eV/Å. Atoms tagged 0 stayed where the potentials put them, and those tagged 2 moved as one body. The undoped stacks' and crystalline oxides' values were calculated beforehand in the DFT code, with the same PAW files. A threshold shift is the vacuum step of a blank, which is the same stack with a layer of HfO₂, less this stack's. The blank's layer has as many cations as this one. What HSE06 adds to the blank is taken from a blank with eight. No cell was tested for whether bonds still join the silica to the hafnia.", "check_against_measurements": "At this dose the method failed its check. With La, Al and Y, mean shifts from the blank were 0.165 V off, where predicting no shift gives 0.166, though the three came out in the measured order. From the stack with no layer, which wasn't the check's zero, they were 0.05 V off. The measured values were interpolated or scaled from other doses, and the other elements and quantities are unchecked at this one. No measured shift was compared for Pa. Measured with Ta alone, in other stacks: about +0.1 V from a cap of unknown dose (Sato et al., VLSI Symposium 2008).", "limits": "There is no silicon channel, gate metal or fixed charge, and the layer was put at the interface by hand. The potentials have no explicit long-range electrostatics. PET-MAD's energies favour large dipoles more than r²SCAN's do, so it probably exaggerates differences between layers. The slab's free faces can set its gap. The melt's height is fixed by an assumed volume for each oxide, which the added thickness mostly repeats.", "note": "This is one small glass. Its step scatters from glass to glass by 0.6 to 1.2 V, depending on the layer, so only the mean of many is a prediction. A state's shares are as the DFT code divides it among the atoms, and another division would give other shares.", "zero_of_the_shifts": "The blank only adds HfO₂ to HfO₂, which should shift nothing, yet its vacuum step lies 0.21 ± 0.05 V from that of the stack with no layer, for an unknown cause. So the zero of these shifts is unsure by about that much, and those from the blank were mostly more negative than the measured ones.", "threshold_shift_of_all_cells_V": {"mean": -0.216, "standard_error": 0.064, "cells": 125, "mean_from_the_stack_with_no_layer": -0.003}, "r2SCAN": {"vacuum_step_hafnia_less_silica_eV": -1.615, "slab_gap_eV": 3.041, "highest_filled_state_shares": {"O": 0.94, "Si": 0.0, "Hf": 0.05, "Ta": 0.0, "Pa": 0.0}, "lowest_empty_state_shares": {"O": 0.11, "Si": 0.0, "Hf": 0.01, "Ta": 0.0, "Pa": 0.88}, "threshold_shift_V": 0.495, "largest_force_left_eV_per_angstrom": 0.092, "dopants": {"Pa": {"effective_coordination_number": 5.44, "oxygen_bond_angstrom": 2.159, "share_of_its_oxygens_on_Si": 0.09, "share_of_its_oxygens_on_Hf": 0.91}, "Ta": {"effective_coordination_number": 5.68, "oxygen_bond_angstrom": 1.96, "share_of_its_oxygens_on_Si": 0.42, "share_of_its_oxygens_on_Hf": 0.58}}, "Si_O_Si_bridges": 42, "oxygens_on_one_Si": 12, "O_O_bonds": 0}, "HSE06_on_that_structure": {"vacuum_step_hafnia_less_silica_eV": -1.706, "slab_gap_eV": 4.445}, "structure_from_the_learned_potentials": {"cell_angstrom": [10.5, 10.5, 28.0], "elements": "O O O O Si O O Si O O O Si O O Si O O Si O O O O O O O O O O Si O Si O Si O O Si O Si O O O O Si O Si O O Si O O Si Si Si O O Si O O O O O Si Si O Si Si O Si Si Si O O O O O O O O O O O Hf Hf O Hf Hf O O O O O O O O O O O O O Hf O Hf O Hf O O O Hf O O O O Hf O O O O O Hf O Hf O Hf Hf Hf Hf Hf Hf Hf Hf O O O Hf Hf O O Hf O O O Hf O Hf O Ta O Pa O Ta O O O O O O O Pa", "tags": "10111101010011110011001101001001100010001001010101010111000000010100100111211111222121211122212122222212121112221111221211211111212212222222111211111111111111", "positions_angstrom": [[0.939, 1.861, 10.028], [8.316, 8.392, 5.527], [6.122, 2.149, 12.466], [10.371, 9.849, 14.39], [10.014, 2.457, 10.559], [8.773, 5.359, 12.851], [6.318, 6.711, 5.348], [4.581, 2.012, 11.921], [1.421, 1.264, 5.602], [2.692, 5.579, 14.535], [6.534, 1.057, 6.027], [5.37, 5.598, 6.04], [4.274, 9.273, 10.18], [4.48, 5.137, 9.599], [8.789, 9.582, 13.999], [10.276, 3.507, 11.81], [9.181, 1.003, 5.668], [1.27, 0.757, 8.899], [8.33, 10.129, 12.55], [6.586, 0.092, 10.45], [0.269, 9.429, 5.803], [5.67, 9.144, 5.835], [8.335, 8.013, 13.85], [3.017, 7.392, 9.09], [2.613, 5.385, 7.643], [6.108, 4.797, 11.807], [7.86, 4.992, 8.205], [8.038, 2.604, 7.385], [4.633, 4.821, 11.184], [3.978, 0.631, 5.803], [2.709, 4.539, 6.259], [9.618, 5.791, 10.422], [2.765, 8.681, 10.07], [3.137, 3.019, 6.556], [5.168, 0.045, 8.1], [8.206, 8.943, 8.427], [1.625, 9.783, 9.594], [0.126, 0.5, 6.186], [1.202, 4.577, 5.667], [2.591, 0.856, 7.972], [3.9, 3.44, 11.587], [9.595, 8.329, 7.849], [6.825, 8.054, 6.11], [2.332, 8.214, 11.566], [2.78, 1.459, 6.471], [4.403, 1.298, 10.465], [8.992, 4.563, 5.865], [8.258, 6.412, 14.018], [10.44, 6.802, 5.874], [3.778, 1.388, 13.182], [10.389, 5.257, 6.348], [1.299, 9.432, 15.054], [3.793, 6.082, 8.484], [2.431, 0.12, 15.142], [9.288, 3.41, 9.515], [8.1, 10.383, 10.97], [3.939, 5.173, 5.371], [8.042, 10.459, 7.862], [7.034, 8.044, 7.739], [0.086, 0.824, 7.798], [4.993, 6.322, 7.441], [9.786, 8.22, 6.233], [7.77, 4.099, 6.855], [8.478, 9.08, 10.028], [9.235, 4.966, 9.074], [5.129, 0.057, 9.739], [6.305, 4.276, 6.196], [5.329, 0.082, 6.478], [10.077, 5.152, 11.865], [7.97, 1.132, 6.75], [10.423, 5.112, 7.982], [4.283, 7.402, 13.986], [1.486, 8.991, 16.7], [2.073, 1.906, 16.958], [5.385, 7.106, 22.597], [9.509, 7.195, 18.971], [4.323, 3.634, 19.021], [7.245, 1.441, 17.724], [4.439, 0.141, 18.897], [4.007, 8.772, 17.082], [8.147, 1.855, 20.835], [1.427, 8.852, 22.224], [4.014, 0.103, 21.124], [7.95, 3.341, 15.059], [9.261, 3.605, 21.124], [5.35, 5.366, 18.416], [5.426, 5.349, 20.641], [1.693, 3.095, 14.479], [6.961, 9.234, 17.536], [4.138, 7.064, 18.971], [7.827, 7.101, 22.65], [2.575, 0.102, 22.648], [2.898, 5.353, 20.836], [9.684, 1.497, 16.943], [0.134, 7.104, 22.596], [6.103, 6.376, 16.589], [5.385, 3.602, 22.599], [0.177, 8.851, 20.639], [2.575, 3.602, 22.652], [1.427, 5.352, 22.224], [7.826, 0.102, 22.648], [6.679, 8.851, 22.225], [1.064, 6.085, 16.73], [1.428, 1.85, 22.224], [1.675, 8.089, 14.297], [0.176, 5.353, 20.637], [9.303, 10.367, 18.956], [0.298, 8.909, 18.568], [3.853, 5.526, 16.919], [2.898, 1.854, 20.835], [8.149, 8.852, 20.835], [8.147, 5.354, 20.834], [4.802, 5.795, 15.068], [1.525, 7.267, 18.873], [1.51, 0.127, 18.738], [9.486, 8.851, 16.938], [7.826, 3.604, 22.651], [5.425, 1.844, 20.642], [2.715, 7.161, 17.345], [0.175, 1.844, 20.64], [0.668, 2.147, 18.425], [9.482, 3.41, 18.989], [6.678, 1.851, 22.226], [5.38, 8.705, 18.581], [2.935, 0.121, 17.294], [0.19, 5.218, 18.483], [6.683, 3.738, 13.498], [3.309, 2.09, 14.949], [4.012, 3.604, 21.128], [5.39, 2.08, 18.355], [2.575, 7.102, 22.649], [5.426, 8.85, 20.641], [1.541, 3.855, 18.837], [9.264, 0.103, 21.122], [6.678, 5.352, 22.226], [2.898, 8.852, 20.834], [0.135, 3.604, 22.593], [4.013, 7.104, 21.125], [5.385, 0.104, 22.597], [0.134, 0.103, 22.596], [4.939, 3.782, 14.558], [8.377, 3.241, 16.999], [6.669, 7.021, 18.921], [9.264, 7.103, 21.122], [8.037, 10.322, 15.233], [2.691, 7.012, 13.027], [6.748, 5.84, 14.188], [8.048, 7.14, 17.256], [6.483, 3.784, 17.765], [8.449, 0.055, 17.131], [4.504, 1.494, 16.616], [9.044, 1.187, 10.759], [10.461, 3.817, 16.681], [8.662, 5.231, 17.602], [3.678, 5.926, 11.87], [0.817, 5.829, 12.656], [9.267, 6.169, 15.26], [0.698, 4.817, 14.983]]}, "structure_after_r2SCAN": {"cell_angstrom": [10.5, 10.5, 28.0], "elements": "O O O O Si O O Si O O O Si O O Si O O Si O O O O O O O O O O Si O Si O Si O O Si O Si O O O O Si O Si O O Si O O Si Si Si O O Si O O O O O Si Si O Si Si O Si Si Si O O O O O O O O O O O Hf Hf O Hf Hf O O O O O O O O O O O O O Hf O Hf O Hf O O O Hf O O O O Hf O O O O O Hf O Hf O Hf Hf Hf Hf Hf Hf Hf Hf O O O Hf Hf O O Hf O O O Hf O Hf O Ta O Pa O Ta O O O O O O O Pa", "tags": "10111101010011110011001101001001100010001001010101010111000000010100100111211111222121211122212122222212121112221111221211211111212212222222111211111111111111", "positions_angstrom": [[0.875, 1.816, 10.07], [8.316, 8.392, 5.527], [5.55, 1.937, 12.55], [9.782, 9.708, 14.38], [9.945, 2.434, 10.576], [8.444, 5.339, 12.825], [6.318, 6.711, 5.348], [4.071, 1.884, 11.854], [1.421, 1.264, 5.602], [2.134, 5.541, 14.545], [6.534, 1.057, 6.027], [5.37, 5.598, 6.04], [4.264, 9.196, 10.18], [4.379, 5.141, 9.637], [8.221, 9.48, 13.945], [10.051, 3.514, 11.839], [9.181, 1.003, 5.668], [1.27, 0.757, 8.899], [7.95, 10.115, 12.503], [6.465, 0.256, 10.38], [0.269, 9.429, 5.803], [5.67, 9.144, 5.835], [7.719, 7.928, 13.744], [2.989, 7.388, 9.051], [2.613, 5.385, 7.643], [5.767, 4.583, 11.829], [7.86, 4.992, 8.205], [8.038, 2.604, 7.385], [4.307, 4.716, 11.188], [3.978, 0.631, 5.803], [2.709, 4.539, 6.259], [9.426, 5.818, 10.423], [2.732, 8.657, 10.039], [3.137, 3.019, 6.556], [5.168, 0.045, 8.1], [8.206, 8.943, 8.427], [1.619, 9.775, 9.566], [0.126, 0.5, 6.186], [1.202, 4.577, 5.667], [2.591, 0.856, 7.972], [3.501, 3.34, 11.435], [9.595, 8.329, 7.849], [6.825, 8.054, 6.11], [2.208, 8.168, 11.5], [2.78, 1.459, 6.471], [4.085, 1.18, 10.393], [8.992, 4.563, 5.865], [7.709, 6.316, 13.938], [10.44, 6.802, 5.874], [3.116, 1.314, 13.032], [10.389, 5.257, 6.348], [0.731, 9.327, 14.976], [3.793, 6.082, 8.484], [1.813, 0.052, 15.078], [9.326, 3.404, 9.484], [7.934, 10.425, 10.929], [3.939, 5.173, 5.371], [8.042, 10.459, 7.862], [7.034, 8.044, 7.739], [0.086, 0.824, 7.798], [4.993, 6.322, 7.441], [9.786, 8.22, 6.233], [7.77, 4.099, 6.855], [8.35, 9.105, 10.036], [9.235, 4.966, 9.074], [5.012, 0.046, 9.715], [6.305, 4.276, 6.196], [5.329, 0.082, 6.478], [9.76, 5.143, 11.863], [7.97, 1.132, 6.75], [10.423, 5.112, 7.982], [3.809, 7.326, 14.026], [0.836, 8.88, 16.605], [1.421, 1.813, 16.949], [4.624, 7.014, 22.508], [8.786, 7.114, 18.877], [3.616, 3.539, 18.926], [6.544, 1.347, 17.625], [3.739, 0.047, 18.815], [3.348, 8.671, 17.002], [7.387, 1.762, 20.746], [0.667, 8.759, 22.134], [3.253, 0.011, 21.035], [7.392, 3.215, 15.035], [8.501, 3.512, 21.035], [4.672, 5.262, 18.362], [4.665, 5.257, 20.552], [1.143, 3.051, 14.502], [6.292, 9.118, 17.434], [3.43, 6.981, 18.898], [7.066, 7.008, 22.56], [1.814, 0.01, 22.559], [2.138, 5.261, 20.747], [9.011, 1.407, 16.895], [-0.626, 7.012, 22.506], [5.494, 6.202, 16.542], [4.624, 3.51, 22.51], [-0.583, 8.758, 20.549], [1.815, 3.51, 22.562], [0.666, 5.26, 22.134], [7.066, 0.01, 22.558], [5.919, 8.759, 22.136], [0.431, 5.982, 16.651], [0.667, 1.758, 22.134], [1.198, 8.057, 14.16], [-0.585, 5.261, 20.548], [8.58, 10.264, 18.874], [-0.397, 8.81, 18.488], [3.22, 5.438, 16.867], [2.138, 1.761, 20.746], [7.389, 8.759, 20.745], [7.386, 5.261, 20.744], [4.225, 5.661, 15.032], [0.818, 7.159, 18.774], [0.811, 0.006, 18.668], [8.81, 8.76, 16.863], [7.066, 3.512, 22.562], [4.665, 1.752, 20.552], [2.067, 7.067, 17.272], [-0.586, 1.751, 20.55], [-0.01, 2.042, 18.36], [8.784, 3.313, 18.899], [5.918, 1.758, 22.136], [4.703, 8.61, 18.501], [2.259, 0.036, 17.235], [-0.484, 5.136, 18.406], [6.1, 3.534, 13.541], [2.728, 1.964, 14.841], [3.252, 3.511, 21.038], [4.695, 1.989, 18.289], [1.815, 7.01, 22.56], [4.666, 8.758, 20.552], [0.833, 3.763, 18.797], [8.503, 0.011, 21.033], [5.918, 5.26, 22.136], [2.138, 8.76, 20.745], [-0.626, 3.512, 22.504], [3.253, 7.012, 21.035], [4.625, 0.011, 22.508], [-0.626, 0.01, 22.506], [4.326, 3.639, 14.528], [7.722, 3.157, 16.988], [5.973, 6.939, 18.837], [8.503, 7.011, 21.033], [7.409, 10.221, 15.14], [2.279, 6.951, 12.969], [6.226, 5.687, 14.126], [7.382, 7.052, 17.172], [5.82, 3.683, 17.743], [7.758, -0.032, 17.047], [3.846, 1.396, 16.54], [8.951, 1.186, 10.801], [9.823, 3.744, 16.595], [8.002, 5.156, 17.528], [3.346, 5.776, 11.939], [0.467, 5.86, 12.644], [8.647, 6.13, 15.242], [0.138, 4.758, 14.955]]}, "run_times": ["melt and quench of 2 cells with the learned potential PET-MAD, 64 runs (158 atoms): 1,996 to 6,061 s each on 4 vCPUs (AMD EPYC, Intel Xeon).", "r²SCAN relaxation, 128 runs (158 atoms): 222 to 3,724 s each on 16 vCPUs (AMD EPYC, Intel Xeon).", "HSE06 single point, 4 runs (158 atoms): 370 to 707 s each on 16 vCPUs (AMD EPYC, Intel Xeon)."]}